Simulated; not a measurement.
{"formula": "Li2Sn(OH)6·2H2O", "space_group": "P2_1/c", "property": "band gap", "method": {"name": "HSE06, without phonons or spin–orbit coupling, but for the values that name the coupling", "program": "dft"}, "notes": ["The change that spin–orbit coupling makes to the gap is from HSE06 made self-consistent with it.", "Coordinates of k are in the reciprocal axes of the conventional cell."], "structure": {"cell": {"a": 6.043, "b": 10.284, "c": 5.957, "beta": 117.98}, "sites": [["Li", "4e", 0.3274, 0.0665, 0.655], ["Sn", "2a", 0, 0, 0], ["O", "4e", 0.0896, 0.1165, 0.7721], ["O", "4e", 0.2111, 0.1202, 0.3074], ["O", "4e", 0.3261, 0.6057, 0.6051], ["O", "4e", 0.3497, 0.6281, 0.1792], ["H", "4e", 0.0646, 0.6227, 0.8894], ["H", "4e", 0.1507, 0.2103, 0.2885], ["H", "4e", 0.3014, 0.6972, 0.6328], ["H", "4e", 0.3594, 0.6242, 0.3515], ["H", "4e", 0.477, 0.1314, 0.3036]], "relaxed_in": "r²SCAN+rVV10", "starting_structure": "a measured one from the Crystallography Open Database"}, "values": {"band_gap_eV": 6.33, "gap_type": "indirect, but nearly direct", "valence_top_at": "zone-boundary point k = (0.5, 0, 0)", "conduction_bottom_at": "Γ", "least_direct_gap_eV": 6.36, "least_direct_gap_at": "Γ", "band_gap_with_spin_orbit_eV": 6.33, "least_direct_gap_with_spin_orbit_eV": 6.36}, "ground_state": {"method": "r²SCAN+rVV10", "program": "dft", "energy_above_hull_meV_per_atom": 0, "band_gap_eV": 5.02, "band_gap_with_spin_orbit_eV": 5.02, "magnetic_order": "none"}, "notes_on_the_results": {"on_the_method": {"known_error": "In our tests on 19 crystals other than halides to which it gave over 6 eV, HSE06 missed the measured gap, mostly an edge of absorption, by 0.65 eV on average, and was usually too narrow."}}, "run_times": {"this_property": ["HSE06 single point with band energies (42 atoms, 18 k-points, bands at 6 k-points): 33 s on 16 vCPUs (AMD EPYC).", "HSE06 single point (42 atoms, 12 k-points): 13 s on 16 vCPUs (AMD EPYC).", "HSE06+SOC single point (42 atoms, 12 k-points): 70 s on 16 vCPUs (AMD EPYC).", "Together these used 31 vCPU-minutes."]}}